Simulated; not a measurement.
{"formula": "Cs4B2O5", "space_group": "Cm", "property": "effective masses", "method": {"name": "r²SCAN without spin–orbit coupling or phonons, as the bare bands' conductivity masses, averaged over each edge's carriers at 300 K", "program": "The DFT code and BoltzTraP2 26.3.1", "known_error": "We have no test on bands as narrow as its holes', whose masses depend strongly on the functional, and whose real carriers often hop as small polarons, while in our tests the electrons' masses of 12 semiconductors were 8% off HSE06's."}, "notes": ["A carrier's mass is the harmonic mean over directions.", "The distance to the next band is the least at one k-point, among the states within 0.1 eV of the edge.", "Coordinates of k are in the reciprocal axes of the conventional cell.", "The remaining notes are on the crystal's structure and ground state.", "The gap in r²SCAN is typically 20 to 30% too narrow, by our tests."], "values": {"electron_mass_mₑ": 0.57, "electron_masses_by_direction_mₑ": {"at 8° from [10−1]": 0.54, "along b": 0.56, "at 10° from [101]": 0.61}, "electron_density_of_states_mass_mₑ": 0.55, "effective_density_of_conduction_states_at_300_K_per_cm3": 1e+19, "conduction_bottom_at": "Γ", "distance_to_the_next_conduction_band_eV": 1.31, "hole_mass_mₑ": 16, "hole_masses_by_direction_mₑ": {"at 14° from the normal to the ab plane": 7.5, "along b": 30, "at 14° from a": 45}, "hole_density_of_states_mass_mₑ": 16, "effective_density_of_valence_states_at_300_K_per_cm3": 1.7e+21, "valence_top_at": "zone-boundary point k = (1, 0, 0)", "distance_to_the_next_valence_band_eV": 0.42}, "structure": {"cell": {"a": 10.319, "b": 6.304, "c": 7.663, "beta": 104.12}, "sites": [["Cs", "2a", 0, 0, 0], ["Cs", "2a", 0.1827, 0, 0.5201], ["Cs", "2a", 0.4272, 0, 0.276], ["Cs", "2a", 0.6212, 0, 0.7825], ["B", "2a", 0.722, 0, 0.2393], ["B", "2a", 0.867, 0, 0.5621], ["O", "2a", 0.7376, 0, 0.4337], ["O", "4b", 0.2105, 0.308, 0.1561], ["O", "4b", 0.4219, 0.3091, 0.6212]], "relaxed_in": "r²SCAN", "starting_structure": "a calculated one from the Alexandria database"}, "ground_state": {"method": "r²SCAN", "program": "dft", "energy_above_hull_meV_per_atom": 23, "magnetic_order": "none"}, "run_times": {"this_property": ["r²SCAN single point with band energies (11 atoms, 36 k-points, bands at 69 k-points): 35 s on 4 vCPUs (Intel Xeon).", "r²SCAN single point with band energies, 4 runs (11 atoms, 36 k-points): from 9 s (bands at 115 k-points) to 29 s (bands at 320 k-points) on 16 vCPUs (Intel Xeon), summing to 76 s.", "BoltzTraP2, band interpolation and Boltzmann transport (11 atoms, 2 bands, 394 irreducible k-points): 5 s on 4 vCPUs (Intel Xeon).", "Together these used 23 vCPU-minutes."]}}